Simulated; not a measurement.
{"step": "CH3C(CH3)N* → CH3C(CH2)N* + H*", "face": "TaSi₂(10-12)", "about": "Part of a network of reactions for the thermal atomic layer deposition of TaSi2 on itself. The slab was cut from the crystal at rev-vdW-DF2's lattice (a = 4.800, c = 6.586 Å), and is 7.6 Å thick, with its lowest 52% of atoms held and Si outermost. In rev-vdW-DF2 it had the lowest surface energy of 24 endings of 6 low-index faces that aren't polar, each in its smallest cell, at chemical potentials midway between those of the film's equilibria with its two neighbouring solids. In rev-vdW-DF2's tests of this slab with Cl, CO and an adatom, a finer k-mesh than the energies' moved an energy of adsorption by up to 0.009 eV (0.6%), a wider cell (where the site was the same) by 0.01 eV (0.7%), and more held layers by 0.06 eV (3.8%), where the percentages are of those energies' mean size.", "method": "Plane-wave PAW DFT in our DFT code. rev-vdW-DF2 made the structures and vibrations, from starts that learned potentials proposed, and r²SCAN+rVV10, optB88-vdW and RPBE are single points on those structures. optB88-vdW is close kin to rev-vdW-DF2, so their agreement shows little, and RPBE has no dispersion, so it binds large fragments too weakly. A star marks what is adsorbed. Each fragment is alone in its cell on a clean face, where a film that grows is crowded and rough. Energies are electronic, with no zero-point energy unless they say so. The slab is Ta27Si60, with its lowest 45 atoms held, in a cell of 1.53 nm² by 25 Å, with a dipole correction. Its k-mesh is 2×2 shifted for structures and 3×3 shifted for energies, which are extrapolated from a Gaussian smearing of 0.2 eV. Each energy had a search for lower electronic states. rev-vdW-DF2's also tested for a magnet, and the other methods have spin only where it found one. Wavenumbers are with the slab held still, so by the reduced mass the stretch of a bond to one of its atoms is too low, by up to about half where that atom is much the lighter. Reactants and products are each at their lowest found, and apart, from runs that aren't among those timed here. Atoms count as bonded within 1.22 times the sum of their covalent radii plus 0.1 Å, and hollows of different stacking aren't told apart.", "search": "The learned potential PET-MAD began 18 scans and 40 guesses with the bonds half made, and refined the lowest, which it also tried at 24 other places. Another learned potential climbed from 32 copies of the lowest tops. DFT tried 4 of the lowest paths, and a lower one may exist. Moves between sites and conformers are taken to be faster than the step. One calculator jumped between all these structures, which is the likely cause of any warning on its trajectory's energy.", "known_errors": ["Against 15 barriers of small molecules on Ru, Rh, Ir and NiAl, derived from measurements (three are those of functionals that match molecular beams, one of them RPBE), the mean absolute error was 0.41 eV (46% of the mean size) in rev-vdW-DF2, 0.50 (55%) in r²SCAN+rVV10, 0.35 (39%) in optB88-vdW and 0.16 (18%) in RPBE. On average rev-vdW-DF2 put the 7 from the gas 0.56 eV (77%) too low, the 5 splittings on the surface 0.29 eV (31%) too low and the 3 recombinations 0.28 eV (22%) too high. In rev-vdW-DF2, 29 differences between them of over 0.2 eV (0.87 on average) were 58% off, and 86% had the right sign. So rev-vdW-DF2 missed our pass mark (0.2 eV and 25%, with differences under 50% off and 85% right in sign). RPBE met it. Trends between faces are barely tested. No measured case had a halogen, a precursor or a large ligand, or was on Mo or a silicide.", "A random 162 steps were searched again on PET-MAD alone, about three times as hard and from another seed. In rev-vdW-DF2 its top was over 0.1 eV lower (about 14% of a typical barrier) in 24, and that much higher in 11. Only 10 of the lower ones were converged saddles that lead to the products, and those were at most 0.5 eV lower.", "As a test of the program alone, VASP made r²SCAN+rVV10 single points on the same structures for 1099 steps of smaller fragments without spin. Its barriers differed from our DFT code's by a mean 0.004 eV (0.6% of their mean size), and by at most 0.03."], "outcome": "The top is a saddle that was converged on DFT's forces, with a negative curvature along its mode. DFT relaxations from its two sides gave the structures before and after it. Those could stop at 0.05 eV/Å, so either may be a shelf and no true minimum.", "top_above_the_reactants_eV": {"rev-vdW-DF2": 1.14, "r²SCAN+rVV10": 1.24, "optB88-vdW": 1.13, "RPBE": 1.51, "range": "0.38 eV, 30% of their mean size (0.11 eV without RPBE)"}, "reaction_energy_eV": {"rev-vdW-DF2": -0.09, "r²SCAN+rVV10": -0.12, "optB88-vdW": -0.02, "RPBE": 0.51, "range": "0.63 eV, 341% of their mean size (0.10 eV without RPBE)", "signs": "differ, but only by RPBE's"}, "rates": {"about": "By transition-state theory, at kT/h over the highest in free energy of the top and the two sides, with no tunnelling, diffusion or count of equivalent paths. Where two fragments meet, a constant is per site, and is to be multiplied by both coverages. The adsorbate's atoms vibrate harmonically on a rigid slab, with imaginary modes and those under 50 cm⁻¹ raised to that, which understates the entropy of what is loosely bound.", "°C": [200, 300, 400], "forward": {"rev-vdW-DF2_zero_point_change_to_the_top_eV": -0.19, "rev-vdW-DF2_prefactor_over_the_top_at_300_°C_per_s": "7.2e+11", "log10_rate_constant_per_s": {"rev-vdW-DF2": [1.8, 3.6, 4.9], "r²SCAN+rVV10": [0.7, 2.7, 4.1], "optB88-vdW": [1.8, 3.6, 4.9], "RPBE": [-2.2, 0.3, 2.0], "range": [4.0, 3.3, 2.9], "range_without_RPBE": [1.1, 0.9, 0.8]}}, "backward": {"rev-vdW-DF2_zero_point_change_to_the_top_eV": -0.05, "rev-vdW-DF2_prefactor_over_the_top_at_300_°C_per_s": "3.4e+13", "log10_rate_constant_per_s": {"rev-vdW-DF2": [1.0, 3.2, 4.8], "r²SCAN+rVV10": [-0.4, 2.1, 3.9], "optB88-vdW": [1.7, 3.8, 5.3], "RPBE": [3.4, 5.3, 6.6], "range": [3.8, 3.2, 2.7], "range_without_RPBE": [2.1, 1.7, 1.4]}}}, "in_rev-vdW-DF2": {"apart": {"CH3C(CH3)N*": "N to 1 Si and 1 Ta", "CH3C(CH2)N*": "C to 1 Si and 1 Ta; C to 1 Ta; N to 1 Si and 2 Ta", "H*": "H to 1 Si and 1 Ta"}, "along_the_path": {"before": {"eV_against_the_top_on_the_structures_mesh": -0.56, "parting_C6–H9_Å": 1.11, "bonded": "N to 1 Si and 2 Ta"}, "top": {"eV_against_the_top_on_the_structures_mesh": 0.0, "parting_C6–H9_Å": 1.51, "bonded": "H to 1 Si; N to 1 Si and 2 Ta"}, "after": {"eV_against_the_top_on_the_structures_mesh": -0.6, "parting_C6–H9_Å": 3.08, "bonded": "H to 1 Si and 1 Ta; N to 1 Si and 2 Ta"}}, "at_the_top": {"bonds_to_the_slab_Å": {"H9–Si(s)": [1.74], "N10–Si(s)": [1.87], "N10–Ta(s)": [2.18, 2.4]}, "own_bonds_Å": {"C1–C5": 1.5, "C5–C6": 1.39, "C5–N10": 1.4}, "bader_charge_e": -1.32, "bader_charges_e": {"C1": 0.01, "C5": 0.37, "C6": -0.09, "N10": -1.58}, "work_function_eV": {"clean": 4.94, "with_it": 4.47}, "d_band_centre_of_the_bonded_atoms_when_clean_eV": 0.59, "largest_move_of_a_slab_atom_Å": 0.72, "wavenumbers_cm-1": "1040i 86 130 153 203 255 264 344 480 514 563 627 816 851 944 974 993 998 1142 1241 1333 1352 1405 1416 1500 2855 2929 2990 3038 3097", "structure_Å": "C1 0.00 0.00 2.24; H2 -0.52 0.89 1.85; H3 0.22 0.17 3.30; H4 -0.71 -0.84 2.17; C5 1.25 -0.29 1.48; C6 2.49 -0.01 2.04; H7 2.51 0.42 3.05; H8 3.35 -0.64 1.79; H9 3.07 0.95 1.02; N10 1.19 -0.77 0.16; Si(s) 3.77 1.73 -0.37; Ta(s) -0.07 0.35 -1.56; Ta(s) 2.89 -0.81 -1.20; Si(s) -0.14 -2.04 -0.19"}}, "notes_on_the_results": {"doubts": ["CH3C(CH2)N* moves an atom of the slab by 0.9 Å, so it doesn't simply lie on the face as that was cut."]}, "run_times": ["a search for a fragment's poses with the learned potential PET-MAD (97 atoms): 552 s on 16 vCPUs (AMD EPYC).", "a search for a step's saddles with the learned potential PET-MAD (97 atoms): 1,056 s on 16 vCPUs (AMD EPYC).", "rev-vdW-DF2 search for a saddle and its ends in our DFT code, with the learned potential PET-MAD choosing the steps, 2 runs (97 atoms): 1,078 to 1,113 s each on 16 vCPUs (AMD EPYC).", "rev-vdW-DF2 relaxation of a slab in our DFT code (87 atoms): 36 s on 16 vCPUs (AMD EPYC).", "rev-vdW-DF2 single point on a slab in our DFT code, with a search for lower electronic states, 3 runs (87 to 97 atoms): 24 to 363 s each on 16 vCPUs (AMD EPYC).", "r²SCAN+rVV10 single point on a slab in our DFT code, with a search for lower electronic states, 2 runs (87 to 97 atoms): 135 to 220 s each on 16 vCPUs (AMD EPYC).", "optB88-vdW single point on a slab in our DFT code, with a search for lower electronic states, 2 runs (87 to 97 atoms): 43 to 60 s each on 16 vCPUs (AMD EPYC).", "RPBE single point on a slab in our DFT code, with a search for lower electronic states, 2 runs (87 to 97 atoms): 48 to 84 s each on 16 vCPUs (AMD EPYC, Intel Xeon).", "searches for saddles and their ends with a learned potential, and not DFT (97 atoms): 23 s on one shared H100.", "rev-vdW-DF2 force constants of an adsorbate by finite differences in our DFT code, 2 runs (97 atoms): 563 to 1,386 s each on 16 vCPUs (AMD EPYC, Intel Xeon)."]}